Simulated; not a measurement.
{"formula": "LiTlPbCl4", "space_group": "P2_1/m", "property": "orbital make-up of the electronic states", "method": {"name": "r²SCAN+rVV10, with Löwdin's projections of the states", "program": "our DFT code", "known_error": "In our tests on 61 crystals, our DFT code and VASP agreed within 0.05 eV on a centre and 1 point on a share nine times in ten, but another choice of orbitals often changes a share by 10 to 60% of itself, and typically moves a centre by 0.1 eV, or by 0.3 for an early metal's d and 0.7 for a metal's p."}, "notes": ["Our DFT code projects the states on free atoms' orbitals, made orthogonal by Löwdin's method, and our own script averages over energy, so counts and shares are approximate.", "A shell's centre is the mean energy of the middle 80% of its filled states, over all its element's atoms, and its marks are the means around their 10% and 90% points. Its count includes its share of the bonds, so a formally empty shell has one too.", "Energies are from the valence-band top, and states are counted down to −17 eV. A shell may have gaps between its marks, so its centre is a mean and needn't be a level. Weight in a distant band can pull a mark far out, and the centre too.", "The shares of the highest filled and the lowest empty state are means over any states that are degenerate with them. Those within 0.3 eV can differ, since a flatter band nearby can outweigh that state.", "The rest of the states lies in shells that aren't named, such as most elements' outer s, or in no orbital, as between the atoms. Most metals' empty p shells aren't projected on, so their neighbours' counts and shares take in part of that weight.", "These states are calculated without spin–orbit coupling, which would split Pb 6p and Tl 6p.", "The remaining notes are on the crystal's structure and ground state.", "Without spin–orbit coupling, the gap in r²SCAN+rVV10 of a halide of Tl or Pb is typically about 10% too narrow.", "With spin–orbit coupling a gap in r²SCAN+rVV10 is usually too narrow, so it needn't be nearer the real one than the gap without."], "structure": {"cell": {"a": 6.681, "b": 6.752, "c": 8.618, "beta": 109.24}, "sites": [["Li", "2e", 0.2182, 0.25, 0.3044], ["Tl", "2e", 0.735, 0.25, 0.9349], ["Pb", "2e", 0.7715, 0.25, 0.4433], ["Cl", "2e", 0.4209, 0.25, 0.1364], ["Cl", "2e", 0.4249, 0.25, 0.5781], ["Cl", "4f", 0.0189, 0.0055, 0.7295]], "relaxed_in": "r²SCAN+rVV10", "starting_structure": "a calculated one from the Alexandria database"}, "values": {"filled_shells": {"Tl 6s": {"electrons_per_atom": 2.0, "centre_eV": -2.8, "lower_mark_eV": -4.1, "upper_mark_eV": -0.3}, "Tl 6p": {"electrons_per_atom": 0.7, "centre_eV": null, "lower_mark_eV": null, "upper_mark_eV": -1.2}, "Pb 6s": {"electrons_per_atom": 2.0, "centre_eV": -5.84, "lower_mark_eV": -6.9, "upper_mark_eV": -0.4}, "Pb 6p": {"electrons_per_atom": 1.2, "centre_eV": null, "lower_mark_eV": null, "upper_mark_eV": -1.6}, "Cl 3p": {"electrons_per_atom": 5.5, "centre_eV": -1.59, "lower_mark_eV": -3.0, "upper_mark_eV": -0.5}}, "shares_within_0.3_eV_of_the_valence_band_top_percent": {"Cl 3p": 74, "Pb 6s": 12, "Tl 6s": 12, "Tl 6p": 1, "the rest": 1}, "shares_within_0.3_eV_of_the_conduction_band_bottom_percent": {"Pb 6p": 55, "Tl 6p": 25, "Cl 3p": 8, "the rest": 11}, "shares_of_the_highest_filled_state_percent": {"Cl 3p": 76, "Pb 6s": 12, "Tl 6s": 11, "the rest": 1}, "shares_of_the_lowest_empty_state_percent": {"Pb 6p": 48, "Tl 6p": 33, "Cl 3p": 6, "the rest": 13}}, "ground_state": {"method": "r²SCAN+rVV10", "program": "our DFT code", "energy_above_hull_meV_per_atom": 51, "magnetic_order": "none"}, "notes_on_the_results": {"notes": ["Part of Tl 6p lies far down, among the s bands, which pull its lower mark down to −13.9 eV, and can pull its centre too, which comes out at −4.47 eV, so neither is given as a value.", "Part of Pb 6p lies far down, among the s bands, which pull its lower mark down to −13.9 eV, and can pull its centre too, which comes out at −3.96 eV, so neither is given as a value."]}, "run_times": {"this_property": ["Our DFT code, r²SCAN+rVV10 single point with density of states (14 atoms, 48 k-points, 504-point k-mesh for the density of states): 53 s on 16 vCPUs (Intel Xeon)."]}}